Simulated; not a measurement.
{"formula": "NaInWF6", "space_group": "P-31c", "property": "band gap", "method": {"name": "HSE06, without phonons or spin–orbit coupling", "program": "dft", "known_error": "In our one test on a magnet of a 4d or 5d metal HSE06's gap was about 2 eV wider than the measured one, and in 44 magnetic insulators of 3d metals it missed by 0.7 eV on average."}, "notes": ["The least direct gap is taken within one spin.", "HSE06's band edges were sought on its k-mesh, at points where the ground state's bands lie at or near their edges, and where its own levels pointed to a narrower gap. So a place that symmetry doesn't fix is usually taken from those bands, and is only rough.", "Spin–orbit coupling, which is left out, may change this gap.", "An atomic sphere holds only a third to three quarters of a 4d or 5d ion's spin.", "Coordinates of k are in the reciprocal axes of the conventional cell.", "The remaining notes are on the crystal's structure and ground state.", "The gap in r²SCAN+U may be too narrow, but a U on Mo or W can also open a gap in a crystal that is really a metal.", "The magnetic orders were compared without spin–orbit coupling, which is strong on W, and can change which is lowest.", "r²SCAN+U can choose the wrong magnetic order, or give one to a crystal that really has none."], "caution": "Some of these results are doubtful; see the notes after them.", "structure": {"cell": {"a": 5.741, "c": 11.502}, "sites": [["Na", "2c", "1/3", "2/3", 0.25], ["In", "2b", 0, 0, 0], ["W", "2d", "2/3", "1/3", 0.25], ["F", "12i", 0.043, 0.3908, 0.6514]], "relaxed_in": "r²SCAN+U (U = 3 eV on W)", "starting_structure": "a calculated one from the Alexandria database"}, "values": {"band_gap_eV": 1.86, "gap_type": "indirect, but nearly direct", "valence_top_at": "near k = (0.66, −0.33, 0.31)", "conduction_bottom_at": "M", "least_direct_gap_eV": 1.89, "least_direct_gap_at": "near k = (0.66, −0.33, 0.31)", "band_gap_with_spin_orbit_eV": null, "sizes_of_the_largest_moments_within_atomic_spheres_μB": {"W": 0.95}}, "ground_state": {"method": "r²SCAN+U", "program": "dft", "energy_above_hull_meV_per_atom": 131, "band_gap_eV": 2.01, "band_gap_with_spin_orbit_eV": 2.03, "magnetic_order": "ferromagnetic", "kind_of_order_is_decided_in_this_method": false}, "notes_on_the_results": {"notes": ["Those differ slightly, which adds to the error of any difference between the runs, and can by itself fail a check.", "Both edges belong to the majority spin.", "HSE06's state is the lower of two that were found with the d or f orbitals filled differently, by 53 meV per atom.", "HSE06 with spin–orbit coupling isn't set up here for magnets. The change that the coupling makes in r²SCAN+U would leave a gap of 1.88 eV, but what it does to this partly filled shell there needn't hold in HSE06.", "The remaining notes are on the crystal's structure and ground state.", "The lowest calculated mixture of competing phases rests on the fitted energy of W, with which that metal's compounds are usually off by 0.1 eV for each of its atoms, and seldom by over 0.3. Alloys and other metal-rich compounds of W are left out in r²SCAN+U, and one of them might lower the mixture.", "The magnetic order is undecided, since the lowest states are too close to rank with confidence.", "The gap depends on the order: in r²SCAN+U and on the same k-points, another state, with opposed spins and no net moment, has a gap that is 0.19 eV wider."]}, "run_times": {"this_property": ["HSE06 single point with band energies (18 atoms, 32 k-points, bands at 1 k-point, spin-polarised): 94 s on 16 vCPUs (Intel Xeon).", "PBEsol+U single point, 2 runs (18 atoms, 12 k-points, spin-polarised): 9 to 13 s each on 4 vCPUs (Intel Xeon).", "PBEsol+U search for the lowest filling of the orbitals (18 atoms, 12 k-points, spin-polarised, light settings): 92 s on 4 vCPUs (Intel Xeon).", "HSE06 single point with band energies (18 atoms, 32 k-points, bands at 1 k-point, spin-polarised): 35 s on 16 vCPUs (AMD EPYC).", "Together these used 42 vCPU-minutes."]}}